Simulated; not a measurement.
{"formula": "Mn2PdPt3", "space_group": "Pmc2_1", "property": "electric field gradients and quadrupole couplings", "method": {"name": "r²SCAN", "program": "our DFT code", "known_error": "These runs use our DFT code's usual PAW data, as the ground state did."}, "notes": ["The gradients are for atoms at rest. Vzz is the tensor's principal value of largest size. A coupling is the size of eQVzz/h, for the isotope's tabulated quadrupole moment Q (Stone, IAEA, INDC(NDS)-0833, 2021). A site's number counts its element's sites in the structure's order.", "Spin–orbit coupling is left out, which can move the gradients at and beside Pt. In our tests it moved some heavy elements' by next to nothing, and Bi's in Bi₂Se₃ by over half.", "The gradients are those of the magnetic state, whose order, uneven filling of the orbitals or slight distortion can give a site a gradient or an asymmetry that the structure's symmetry forbids. Where it makes a site's atoms differ, the largest is given. An NQR line leaves out the hyperfine field of that order, which would split it.", "The remaining notes are on the crystal's structure and ground state.", "r²SCAN can give a metal moments that are too large, or that the real one lacks, and can choose the wrong order.", "r²SCAN's large moments on Mn made several metals' volumes over 5% too large in our tests."], "caution": "Some of these results are doubtful; see the notes after them.", "values": {"sites": {"Mn1": {"Vzz_1e21_V_per_m2": -1.52, "asymmetry": 0.76, "isotope": "55Mn", "quadrupole_coupling_size_MHz": 12.1, "highest_NQR_line_MHz": 3.34}, "Mn2": {"Vzz_1e21_V_per_m2": -1.86, "asymmetry": 0.02, "isotope": "55Mn", "quadrupole_coupling_size_MHz": 14.9, "highest_NQR_line_MHz": 4.46}, "Pd": {"Vzz_1e21_V_per_m2": -2.83, "asymmetry": 0.41, "isotope": "105Pd", "quadrupole_coupling_size_MHz": 45.1, "highest_NQR_line_MHz": 13.1}, "Pt1": {"Vzz_1e21_V_per_m2": 6.39, "asymmetry": 0.11, "Vzz_axis": "at 47° to its shortest bond (to Mn)"}, "Pt2": {"Vzz_1e21_V_per_m2": -5.58, "asymmetry": 0.2, "Vzz_axis": "at 75° to its shortest bond (to Mn)"}, "Pt3": {"Vzz_1e21_V_per_m2": 6.37, "asymmetry": 0.16, "Vzz_axis": "at 53° to its shortest bond (to Mn)"}}}, "structure": {"cell": {"a": 3.939, "b": 8.23, "c": 5.513}, "sites": [["Mn", "2a", 0, 0.1603, 0], ["Mn", "2b", 0.5, 0.341, 0.2743], ["Pd", "2a", 0, 0.4902, 0.0285], ["Pt", "2a", 0, 0.1715, 0.5043], ["Pt", "2b", 0.5, 0.01, 0.2476], ["Pt", "2b", 0.5, 0.33, 0.7702]], "relaxed_in": "r²SCAN", "starting_structure": "a calculated one from the Alexandria database"}, "ground_state": {"method": "r²SCAN", "program": "our DFT code", "energy_above_hull_meV_per_atom": 7, "magnetic_order": "ferrimagnetic"}, "notes_on_the_results": {"notes": ["At Pt2, a coarser mesh of k-points changes the gradient by 6%.", "By Löwdin's projections in our DFT code, Pt1's d orbitals hold 9.08 electrons, and dxy + dx²−y² − (dxz + dyz)/2 − dz² is −0.07, with z along the axis of Vzz; Pt2's d orbitals hold 9.09 electrons, and dxy + dx²−y² − (dxz + dyz)/2 − dz² is +0.08, with z along the axis of Vzz; Pt3's d orbitals hold 9.12 electrons, and dxy + dx²−y² − (dxz + dyz)/2 − dz² is −0.07, with z along the axis of Vzz. These counts move charge from anions to cations, so they compare only between sites with like neighbours, and to about 0.03 electron. A positive imbalance makes Vzz more positive, but uneven p orbitals, which aren't counted, often outweigh it.", "The gradient at Pd, Pt1, Pt2 and Pt3 is what is left of large parts that cancel. In our repeats of gradients over 0.3 × 10²¹ V/m² that passed our other checks, our DFT code's and VASP's sizes differed by over a quarter at 3 of 36 sites of Pd.", "At Mn1, Mn2 and Pd, a coarser mesh of k-points may change the gradient by up to a quarter, or by 0.04 × 10²¹ V/m² where it is small.", "We haven't compared a gradient at Pt1, Pt2 and Pt3 with measurement, so the known error doesn't cover it.", "The remaining notes are on the crystal's structure and ground state.", "Its opposed Mn moments are equal, as in an antiferromagnet, and it counts as ferrimagnetic only because no symmetry relates their sites."]}, "run_times": {"this_property": ["Our DFT code, r²SCAN single point with electric field gradients (12 atoms, 1,080 k-points, spin-polarised): 66 s on 16 vCPUs (Intel Xeon).", "Our DFT code, r²SCAN single point with electric field gradients on a coarser k-mesh as a check (12 atoms, 500 k-points, spin-polarised): 5.8 min on 4 vCPUs (Intel Xeon).", "Our DFT code, r²SCAN single point (12 atoms, 500 k-points, spin-polarised): 90 s on 16 vCPUs (AMD EPYC).", "Together these used 65 vCPU-minutes."]}}